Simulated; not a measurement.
{"property": "energy of a planar fault", "host": "InAs", "host_structure": "wurtzite", "fault": "inversion domain boundary of Holt's type on (1 0 -1 0)", "series": ["The inversion domain boundary of Holt's type on (1 0 -1 0) in wurtzite crystals", "Planar faults in wurtzite InAs"], "definition": "The energy is the excess over the perfect crystal, for each unit of the fault's area. The two elements change places across the boundary, so that as built like atoms bond, as many of each. As it relaxed, its two sides moved 0.4 Å sideways from the ideal structure's.", "method": "r²SCAN, with plane waves and PAW, in a periodic cell of 64 atoms with no vacuum, and two boundaries in its 60 Å. The learned potential PET-MAD relaxed 4 shaken starts, and 4 in cells doubled in the plane. r²SCAN relaxed the ideal structure, the potential's lowest and a shake of the best, with the atoms and the cell's third vector free. No atom was added or removed. The plane waves faded out smoothly about a cutoff of 390 eV, with Gaussian smearing of 0.01 eV, and energies are taken to zero width. It was relaxed on 6×4×1 k-points, and its energy is on 11×7×1. The DFT code's search for lower electronic states ran on each final structure, and included magnetic ones. HSE06, PBEsol and LDA repeated it as single points on r²SCAN's structures, at 300, 300 and 300 eV. The structures were scaled by 0.996 for PBEsol and 0.986 for LDA, which brings the pure host to that functional's own volume. HSE06 took the coarser mesh, and its energies add r²SCAN's change from that to the finer one. TASK gave band edges alone. There is no spin–orbit coupling, and no vibration or temperature. Neighbours are listed out to 3.22 Å, or to 1.22 times the nearest one's distance if that is more.", "known_errors": "Boundaries of this sort haven't been checked against measurements. Cells half as long again moved 14 faults' energies by 1.2 mJ/m² (0.5%) on average, and at most by 9 (2.5%). A search with about three times the starts changed none of 19 boundaries drawn at random.", "doubts": ["Some of these results are doubtful; see the notes after them."], "fault_energy_mJ_per_m2": {"r2SCAN": 425, "HSE06": 417, "PBEsol": 352, "LDA": 358}, "agreement": "The methods agree on the sign. They span 73, or 19% of their mean size.", "band_edges": {"about": "These are one-electron levels of the repeated cell, with no exciton. Each shift is from the perfect crystal's edge, aligned by the atoms' potentials midway between faults, and a narrowing over the gap means that the bands overlap. r²SCAN looked for the edges at the crystal's valleys and along lines of the plane's zone, and the other functionals took its best k-points, which are in the cell's first two reciprocal vectors. A share is a level's within 4 Å of a fault's middle, where 25% of the atoms lie. A level that the fault binds weakly or repels depends on the faults' spacing. A shift away from the gap comes from the repetition, and a lone fault has none. Against 12 measured falls of an exciton's energy at stacking faults, HSE06's narrowing had a median error of 23% (0.03 eV). It was within 15% for six of seven faults in 4H-SiC and 78% too large for the (4,1) fault, and 31 to 52% too small in GaN, ZnO and GaAs. Other boundaries' levels weren't checked. Cells half as long again moved five narrowings by 0.02 eV (14%) on average, and more than doubled 3C-SiC's, which is polar.", "HSE06": {"perfect_gap_eV": 0.387, "narrowing_eV": 0.227, "last_filled_level": {"shift_eV": 0.192, "share_near_a_fault": 0.42, "k_in_the_plane": [0.05, 0.0]}, "first_empty_level": {"shift_eV": -0.035, "share_near_a_fault": 0.24, "k_in_the_plane": [0.0, 0.0]}}, "r2SCAN": {"perfect_gap_eV": 0.139, "narrowing_eV": 0.143, "last_filled_level": {"shift_eV": 0.182, "share_near_a_fault": 0.41, "k_in_the_plane": [0.05, 0.0]}, "first_empty_level": {"shift_eV": 0.039, "share_near_a_fault": 0.37, "k_in_the_plane": [0.0, 0.0]}}, "TASK": {"perfect_gap_eV": 0.74, "narrowing_eV": 0.311, "last_filled_level": {"shift_eV": 0.244, "share_near_a_fault": 0.46, "k_in_the_plane": [0.05, 0.0]}, "first_empty_level": {"shift_eV": -0.067, "share_near_a_fault": 0.27, "k_in_the_plane": [0.0, 0.0]}}, "agreement_on_the_narrowing": "The methods agree on the sign. They span 0.168, or 74% of their mean size."}, "at_the_fault_r2SCAN": {"energy_for_each_cell_of_the_plane_meV": 809.4, "area_of_that_cell_ang2": 30.54, "on_the_coarser_mesh_mJ_per_m2": 423, "expansion_along_the_normal_ang": 0.078, "nearest_inequivalent_atoms": [{"element": "In", "height_ang": -5.08, "neighbours_ang": "1 As at 2.618, 2 As at 2.636, 1 As at 2.658", "bader_charge_e": 0.85}, {"element": "As", "height_ang": -4.92, "neighbours_ang": "3 In at 2.658, 1 In at 2.670", "bader_charge_e": -0.85}, {"element": "As", "height_ang": -2.61, "neighbours_ang": "1 In at 2.618, 1 In at 2.637, 2 In at 2.644", "bader_charge_e": -0.86}, {"element": "In", "height_ang": -2.42, "neighbours_ang": "1 As at 2.637, 1 As at 2.670, 2 As at 2.682", "bader_charge_e": 0.83}, {"element": "In", "height_ang": -1.27, "neighbours_ang": "2 As at 2.644, 1 As at 2.702, 1 In at 2.752", "bader_charge_e": 0.6}, {"element": "As", "height_ang": -1.19, "neighbours_ang": "1 As at 2.459, 2 In at 2.682, 1 In at 2.702", "bader_charge_e": -0.57}]}, "starts_on_the_coarser_mesh_r2SCAN": [{"start": "the ideal structure", "atoms": 64, "energy_mJ_per_m2": 423, "sideways_move_from_the_ideal_ang": 0.41, "ended": "as the one given"}, {"start": "the potential's lowest", "atoms": 64, "energy_mJ_per_m2": 423, "sideways_move_from_the_ideal_ang": 0.42}, {"start": "a shake of the best", "atoms": 64, "energy_mJ_per_m2": 423, "sideways_move_from_the_ideal_ang": 0.41}], "perfect_crystal_r2SCAN": {"space_group": "P6_3mc (186)", "unstrained_cell_to_which_the_indices_refer": {"a_ang": 4.311, "b_ang": 4.311, "c_ang": 7.084, "alpha": 90.0, "beta": 90.0, "gamma": 120.0}, "bulk_modulus_at_fixed_shape_and_sites_GPa": 57, "unstrained_gap_eV": 0.14, "atoms": [{"element": "In", "neighbours_ang": "3 As at 2.643, 1 As at 2.652", "bader_charge_e": 0.86}, {"element": "As", "neighbours_ang": "3 In at 2.643, 1 In at 2.652", "bader_charge_e": -0.86}]}, "structure_r2SCAN": {"space_group": "Pbam (55)", "cell_ang": [[4.311, 0.0, 0.0], [0.0, 7.085, 0.0], [0.0, 0.0, 59.885]], "atoms_ang": ["In 0.000 6.870 1.194", "As 0.000 4.218 1.140", "In 2.155 3.326 2.382", "As 2.155 0.675 2.443", "In 2.155 6.870 4.938", "As 2.155 4.218 4.867", "In 0.000 3.325 6.101", "As 0.000 0.673 6.196", "In 0.000 6.866 8.698", "As 0.000 4.216 8.580", "In 2.155 3.324 9.809", "As 2.155 0.672 9.973", "In 2.155 6.813 12.471", "As 2.155 4.182 12.283", "In 0.000 3.444 13.625", "As 0.000 0.743 13.703", "As 0.000 7.213 16.084", "In 0.000 4.512 16.162", "As 2.155 3.774 17.504", "In 2.155 1.143 17.316", "As 2.155 7.284 19.814", "In 2.155 4.632 19.978", "As 0.000 3.740 21.206", "In 0.000 1.090 21.089", "As 0.000 7.283 23.591", "In 0.000 4.631 23.685", "As 2.155 3.738 24.920", "In 2.155 1.086 24.849", "As 2.155 7.281 27.344", "In 2.155 4.629 27.405", "As 0.000 3.738 28.647", "In 0.000 1.086 28.593", "As 0.000 7.280 31.083", "In 0.000 4.628 31.137", "As 2.155 3.739 32.385", "In 2.155 1.087 32.324", "As 2.155 7.280 34.809", "In 2.155 4.628 34.880", "As 0.000 3.740 36.138", "In 0.000 1.089 36.044", "As 0.000 7.283 38.523", "In 0.000 4.633 38.640", "As 2.155 3.742 39.915", "In 2.155 1.090 39.751", "As 2.155 7.316 42.225", "In 2.155 4.685 42.413", "As 0.000 3.670 43.645", "In 0.000 0.970 43.568", "In 0.000 6.986 46.104", "As 0.000 4.285 46.026", "In 2.155 3.271 47.258", "As 2.155 0.640 47.447", "In 2.155 6.866 49.920", "As 2.155 4.214 49.756", "In 0.000 3.323 51.032", "As 0.000 0.673 51.149", "In 0.000 6.867 53.628", "As 0.000 4.216 53.534", "In 2.155 3.328 54.791", "As 2.155 0.676 54.862", "In 2.155 6.869 57.347", "As 2.155 4.217 57.286", "In 0.000 3.328 58.535", "As 0.000 0.676 58.589"]}, "notes_on_the_results": {"doubts": ["In HSE06 the DFT code warned of gap_may_close. That is a numerical caution on a cell with little or no gap, and not a finding."]}, "run_times": ["r²SCAN relaxation of the perfect crystal, in the DFT code (4 atoms): 15 s on 8 vCPUs (AMD EPYC).", "a search of a boundary's structures on the learned potential PET-MAD (64 atoms): 66 s on 16 vCPUs (Intel Xeon).", "r²SCAN relaxation of a fault, with single points of it and of the perfect crystal, in the DFT code (64 atoms): 2,347 s on 16 vCPUs (Intel Xeon).", "HSE06 single points on r²SCAN's structures, in the DFT code (64 atoms): 1,862 s on 16 vCPUs (Intel Xeon).", "PBEsol search for the perfect crystal's volume, in the DFT code (4 atoms): 21 s on 8 vCPUs (Intel Xeon).", "PBEsol single points on r²SCAN's structures, in the DFT code (64 atoms): 270 s on 16 vCPUs (Intel Xeon).", "LDA search for the perfect crystal's volume, in the DFT code (4 atoms): 19 s on 8 vCPUs (Intel Xeon).", "LDA single points on r²SCAN's structures, in the DFT code (64 atoms): 199 s on 16 vCPUs (AMD EPYC).", "TASK single points on r²SCAN's structures, in the DFT code (64 atoms): 766 s on 16 vCPUs (Intel Xeon)."]}